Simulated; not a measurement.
{"formula": "Sr2ZnNpS5", "space_group": "Cmc2_1", "property": "magnetic ground state among collinear orders", "method": {"name": "r²SCAN", "program": "dft", "known_error": "On compounds of Ce, Yb and the actinides in our tests, it told rightly whether a magnet has a net moment or is an antiferromagnet in 29 of 41, and gave moments to 30 of 43 that have no magnetic order."}, "notes": ["The moments are spins alone, and a site's is that within a sphere whose radius is about 0.4 of its atom's shortest bond.", "A label such as S1 counts that element's sites, in the structure's order.", "The values with spin–orbit coupling rest on a further run, with no atom moved and the spins started along c. All the others leave it out. A small change in an actinide's spin doesn't show that the coupling matters little.", "A partly filled 5f shell has several states in r²SCAN, and a calculation can end in one that is up to 0.1 eV per atom above the lowest, with another gap and another ranking of the magnetic orders.", "The moments on neptunium are the spins alone, without the orbital moment, which opposes the spin and is usually as large or larger. The real moments on neptunium, and their order, may be quite different, or they may vanish.", "r²SCAN puts the filled 5f levels of neptunium too high and the empty ones too low, so the real gap may be much wider than r²SCAN's.", "With spin–orbit coupling a gap in r²SCAN is usually too narrow, so it needn't be nearer the real one than the gap without."], "caution": "Some of these results are doubtful; see the notes after them.", "values": {"magnetic_order": "antiferromagnetic", "kind_of_order_is_decided_in_this_method": false, "net_moment_μB_per_formula_unit": 0.0, "site_moments_μB": {"Np": [2.92, -2.92], "S1": [0.03, -0.03], "S2": [0.05, -0.05], "S3": [0.04, -0.04], "S4": [0.04, -0.04]}, "with_spin_orbit": {"sizes_of_spin_moments_μB": {"Np": 2.75}}, "without_it_on_the_same_k_points": {"sizes_of_spin_moments_μB": {"Np": 2.92}}, "list_of_orders": [{"order": "the ground state's order (spins opposed in none of the Np–Np pairs at 4.03 Å, none at 6.72 Å and all at 8.90 Å)", "energy_meV_per_magnetic_atom": -0.4}, {"order": "spins opposed in none of the Np–Np pairs at 4.03 Å, half at 6.72 Å and all at 8.90 Å", "energy_meV_per_magnetic_atom": -0.3}, {"order": "spins opposed in none of the Np–Np pairs at 4.03 Å, all at 6.72 Å and all at 8.90 Å", "energy_meV_per_magnetic_atom": -0.1}, {"order": "parallel spins", "energy_meV_per_magnetic_atom": 0}, {"order": "spins opposed in all of the Np–Np pairs at 4.03 Å, half at 6.72 Å and half at 8.90 Å", "energy_meV_per_magnetic_atom": 5.2}]}, "structure": {"cell": {"a": 4.026, "b": 17.343, "c": 12.432}, "sites": [["Sr", "4a", 0, 0.107, 0], ["Sr", "4a", 0, 0.1222, 0.3605], ["Zn", "4a", 0, 0.4462, 0.2468], ["Np", "4a", 0, 0.2047, 0.6624], ["S", "4a", 0, 0.0496, 0.6469], ["S", "4a", 0, 0.2899, 0.0157], ["S", "4a", 0, 0.309, 0.3103], ["S", "4a", 0, 0.3561, 0.6763], ["S", "4a", 0, 0.4976, 0.9099]], "relaxed_in": "r²SCAN", "starting_structure": "a calculated one from the Alexandria database"}, "ground_state": {"method": "r²SCAN", "program": "dft", "energy_above_hull_meV_per_atom": 17}, "notes_on_the_results": {"notes": ["By their coarse meshes of k-points, the list's energies can be several meV off.", "The magnetic order is undecided, since the lowest states are too close to rank with confidence. One of them has a net moment of 3.0 μB per formula unit, and the values are for another. Spins are parallel out to 8.81 Å, and opposed in all of the Np–Np pairs at 8.90 Å and in all at 9.44 Å. The spins form alternating (012) layers, 2.9 Å apart.", "This is the lowest state found from nine collinear starts. The list's distances and energies, per Np, are from rougher runs with fewer k-points, on the structure relaxed from parallel spins. With the full k-points, and relaxed only where that promised a gain, this state lies 0.4 meV per Np below parallel spins. Relaxing this order promised next to no gain, so its structure is the one to which the parallel start relaxed. The gap depends on the order: in r²SCAN and on the same k-points, another state, with a net moment of 3.0 μB per formula unit, has a gap that is 0.10 eV narrower. In the rougher runs, an opposed order at +2.0 meV per Np has a gap in r²SCAN that is 0.19 eV wider than parallel spins'. The list leaves out further states, from 0.0 up.", "The ground state's band edges weren't searched for again with spin–orbit coupling, so its gap with that may be too wide."]}}